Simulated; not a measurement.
{"formula": "Mg3PdAu2Ga3", "space_group": "P-62m", "property": "relaxed structure and formation energy", "method": {"name": "r²SCAN", "program": "our DFT code", "known_error": "On alloys and other crystals with few anions or none in our tests, it missed measured formation enthalpies by 0.05 eV per atom and volumes by 1.5% on average. Its competing phases and elements may have used one too. Put on one zero, their energies agreed within 0.13 meV per atom in nine of ten, but about one magnetic run in fifty ended in another state."}, "notes": ["A learned potential took the relaxation's first steps, and DFT finished it. No distortion of lower symmetry was looked for, except any that an order of spins or orbitals brings, so the crystal may be unstable against one.", "The values with spin–orbit coupling rest on a further run, with no atom moved. All the others leave it out. In our tests on six compounds, our DFT code and VASP differed by 0.01 eV per atom on average in the coupling's effect on the formation energy.", "The hull is built from a list of measured and predicted phases of these elements, in the same method. Most of those were relaxed by a learned potential and then loosely by DFT, which in a few left the potential's cell as it was.", "In our tests the cohesive energies of 22 transition metals missed by 0.4 eV per atom on average, and a compound carries its elements' errors in proportion.", "The states at the Fermi level are averaged over about 0.1 eV.", "Our list of phases has no other structure of this formula, so none was compared."], "values": {"formation_energy_eV_per_atom": -0.516, "energy_above_hull_meV_per_atom": 0, "cohesive_energy_eV_per_atom": 3.25, "band_gap_eV": 0.0, "states_at_fermi_level_per_eV_per_atom": 0.34, "unenhanced_sommerfeld_coefficient_mJ_per_K2_per_mol_of_atoms": 0.8, "density_g_per_cm3": 8.43, "volume_Å3_per_atom": 17.13, "magnetic_order": "none", "formation_energy_with_spin_orbit_eV_per_atom": -0.529, "band_gap_with_spin_orbit_eV": 0.0, "states_at_fermi_level_with_spin_orbit_per_eV_per_atom": 0.32, "dimensions_of_bonding": 3, "is_polar": false, "nearest_neighbours_Å": {"Pd–Ga": 2.61, "Au–Ga": 2.7, "Mg–Pd": 2.81}, "neighbours": {"Mg": "1 Pd at 2.81 Å, 4 Au at 2.83 Å, 6 Ga (4 at 3.00 and 2 at 3.02 Å) and 2 Mg at 3.28 Å", "Pd": "6 Ga at 2.61 Å and 3 Mg at 2.81 Å", "Au": "3 Ga at 2.70 Å, 6 Mg at 2.83 Å and 2 Au at 3.28 Å", "Ga": "2 Pd at 2.61 Å, 2 Au at 2.70 Å, 6 Mg (4 at 3.00 and 2 at 3.02 Å) and 2 Ga at 3.28 Å"}, "shortest_distances_of_other_pairs_Å": {"Pd–Pd": 3.28}, "lowest_mixture_of_other_formulas": [{"formula": "MgAuGa", "space_group": "P-62m", "share_of_atoms": 0.5, "formation_energy_eV_per_atom": -0.447, "structure_is_from": "the Materials Project"}, {"formula": "Mg2Pd2Ga3", "space_group": "C2/m", "share_of_atoms": 0.389, "formation_energy_eV_per_atom": -0.54, "structure_is_from": "Alexandria"}, {"formula": "MgAu", "space_group": "Pm-3m", "share_of_atoms": 0.111, "formation_energy_eV_per_atom": -0.61, "structure_is_from": "the Materials Project"}], "energy_above_that_mixture_meV_per_atom": -15}, "structure": {"cell": {"a": 7.364, "c": 3.284}, "sites": [["Mg", "3f", 0.381, 0, 0], ["Pd", "1a", 0, 0, 0], ["Au", "2d", "1/3", "2/3", 0.5], ["Ga", "3g", 0.7251, 0, 0.5]], "relaxed_in": "r²SCAN", "before_relaxation": {"source": "a calculated one from the Open Quantum Materials Database", "space_group": "P-62m", "cell": {"a": 7.41, "c": 3.359}, "sites": [["Mg", "3f", 0.3846, 0, 0], ["Pd", "1a", 0, 0, 0], ["Au", "2d", "1/3", "2/3", 0.5], ["Ga", "3g", 0.7276, 0, 0.5]]}}, "notes_on_the_results": {"notes": ["The formation energy is relative to hcp Mg, fcc Pd (ferromagnetic in r²SCAN, unlike the real metal; the moments lower that metal by about 10 meV per Pd atom), fcc Au and α-Ga.", "The relaxed crystal is itself among the listed phases, one from OQMD.", "No lower state came from starting with parallel spins."]}, "run_times": {"relaxation_and_ground_state": ["The learned potential PET-MAD, first guess at the structure, which DFT may not use (9 atoms): 11 s on 4 vCPUs (AMD EPYC).", "Our DFT code, r²SCAN single point, 5 runs (9 atoms): from 13 s (275 k-points, light settings) to 24 s (735 k-points) on 4 vCPUs (AMD EPYC), summing to 87 s.", "Our DFT code, r²SCAN relaxation (9 atoms, 300 k-points, 5 steps): 15 s on 4 vCPUs (AMD EPYC).", "Our DFT code, r²SCAN single point with band energies (9 atoms, 324 k-points, bands at 144 k-points): 13 s on 16 vCPUs (AMD EPYC).", "Our DFT code, r²SCAN single point with density of states (9 atoms, 144 k-points, 1,152-point k-mesh for the density of states): 22 s on 4 vCPUs (AMD EPYC).", "Our DFT code, r²SCAN+SOC single point with density of states (9 atoms, 144 k-points, 1,152-point k-mesh for the density of states): 28 s on 16 vCPUs (AMD EPYC).", "Together these used 20 vCPU-minutes."]}}